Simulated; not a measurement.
{"film": "amorphous In–Ga–Zn oxide (In:Ga:Zn = 1:1:2)", "defect": "an oxygen vacancy", "method": "Plane-wave PAW DFT in VASP 6.6.1, with the potentials In_d, Ga_d_GW, Zn, O and H, at 450 eV, in a periodic amorphous cell of about 72 metal atoms, made self-consistent at the one k-point (¼, ¼, ¼). Each run begins with a rough one in PBEsol, which in a charged cell gives a BRMIX warning, as it starts from neutral atoms. Every run is a single point at a structure that r²SCAN relaxed in our DFT code, in a cell that a learned potential had quenched. A defect's structure is a minimum from a search about one site. It needn't be the lowest there, nor its charge the stable one. The cell has one defect for about 100 O, and a uniform background cancels any charge. Its O are matched to the perfect film's by the least movement, which also names any vacant site, and a distance from the defect is from the nearest of that site and its H. The O K edge is the absorption of X-rays by one O's 1s electron, in the dipole approximation, as the mean of three polarisations. The cell is made self-consistent, without spin, with a whole 1s electron or half of one taken from that O and from the cell, in the meta-GGA r²SCAN or LAK. With that density held, the empty levels are found at four special k-points. A line's energy is its level, plus the cost in total energy of the whole hole in the same functional, plus one constant for each method, which puts crystalline ZnO's highest peak at 537.6 eV, the median of seven published spectra, which span 1.1 eV. Lines are Gaussians, 1 eV wide at half height, and there are no vibrations or excitations of a second electron. Everything is for 528 to 548 eV. The edge is where the cross-section first reaches 0.25 Mb, the mean energy is weighted by it, and a peak is a maximum that stands out by 3% of the highest. An initial-state shift is the depth of r²SCAN's 1s level with no hole, less the mean in the perfect cell. For that, the levels of the half of the atoms that lie furthest from the defect are aligned with the perfect cell's. The O is the hydroxyl's, or at a vacancy the one within 4 Å whose level the vacancy changes most, up or down. It's compared with the O at the same site of the perfect film. A film's spectrum would be the mean over all its O. The initial-state shifts aren't corrected for the charged defect's periodic images or background. In, Ga and Zn count as bonded to O within 2.65, 2.35 and 2.5 Å, and to H within 2.45, 2.2 and 2.25, and H to O within 1.3.", "film's_making": "The film is modelled by 8 cubic, periodic and stoichiometric cells of 162 atoms, with no surface and no hydrogen of their own. A learned potential cooled each from a melt, at 30 K/ps from 1,900 to 700 K, at no pressure. Most compositions were cooled more slowly, but those like this one then tend to crystallise. r²SCAN relaxed the cells to zero pressure, though a cube keeps a shear stress of about 1 GPa, and aged them: it put a vacancy (neutral, and +2) or a proton at each O, or a hydride beside each metal atom, relaxed, undid that and relaxed again, and kept any form that was over 0.04 eV lower with no O–O or metal–metal bond. A wider search can still find lower ones. A sputtered or ALD film isn't made so, and its structure may differ.", "known_errors": "At three sites in r²SCAN with a whole hole, a 3×3×3 mesh in place of the four k-points changed the cross-section by 1% on average, and moved the edge and peaks by at most 0.1 eV, though a faint peak can come or go. No larger cell was tried, and no second code has repeated a spectrum.", "lab_check": "Six measured peaks of crystalline β-Ga₂O₃, In₂O₃ and Mg(OH)₂ were compared with our nearest ones. On the scale that we had fixed beforehand, from the highest peaks of ZnO and MgO, r²SCAN's with a whole hole were 1.0 eV off on average, or 30% of the peaks' spacing, which misses our bar of 15%. That matched different peaks of MgO, so after seeing the spectra we set the scale here on ZnO alone. On it the miss is 0.5 eV (15%) with a whole hole in either functional, which is no fresh test. Half a hole does as well on the oxides, but gives no separate first peak in the hydroxide. The heights weren't checked, and we found no measured spectrum of a film like these or of a defect.", "series": "O K edges: oxygen vacancies in amorphous In–Ga–Zn oxide (In:Ga:Zn = 1:1:2)", "cell": {"name": "cell 5, site 79", "atoms_with_no_defect": "In18 Ga18 Zn36 O90", "side_Å": 12.83, "film's_density_g/cm³": 5.67}, "charge": "+2", "metals_about_the_vacant_site_in_the_perfect_film": "In2GaZn", "atoms_within_4_Å_of_the_defect_or_described_below,_by_their_numbers_in_this_cell,_xyz_in_Å": "the vacant site: 0.00 0.00 0.00; In 15: 0.66 -1.52 1.55; Zn 69: -1.41 1.81 0.86; O 155: -2.33 0.68 -0.31; O 78: -1.60 -1.23 1.79; Ga 30: 1.15 2.31 -0.98; In 17: -0.39 -2.19 -1.65; O 154: 1.70 -1.47 -1.61; O 125: -0.06 2.94 0.26; Ga 31: -2.80 -1.02 0.32; O 102: 2.63 1.53 -0.16; O 138: 2.61 -0.99 1.23; O 107: 0.48 -3.12 0.15; O 92: 0.30 1.91 -2.52; O 142: 0.34 0.02 3.21; Zn 49: 3.25 -0.34 -0.83; O 75: -2.35 -2.28 -0.94; Zn 60: -1.67 0.24 3.21; O 130: -0.86 -1.17 -3.33; Zn 44: -0.23 0.57 -3.72", "O": "atom 138", "is": "the most changed O within 4 Å", "neighbours_(and_how_many_O_each_metal_has)": "In at 2.04 Å (5 O), In at 2.12 Å (6 O), In at 2.23 Å (6 O), Zn at 2.25 Å (5 O)", "from_the_defect_Å": 3.05, "in_the_perfect_film": "In at 2.05 Å (6 O), In at 2.08 Å (6 O), In at 2.15 Å (6 O), Zn at 2.49 Å (5 O)", "moved_from_there_Å": 0.16, "initial-state_shift_in_r²SCAN_eV": 0.03, "of_which_the_change_from_the_perfect_film_eV": 0.56, "absorption_in_the_perfect_film": {"cross-section_in_Mb_at_every_0.5_eV_from_528_eV": {"r²SCAN, whole hole": "0.00 0.00 0.00 0.00 0.01 0.03 0.08 0.21 0.40 0.58 0.79 0.96 0.87 0.68 0.59 0.61 0.72 0.79 0.85 0.97 0.92 0.76 0.67 0.58 0.58 0.59 0.53 0.41 0.31 0.27 0.27 0.27 0.25 0.24 0.25 0.26 0.26 0.29 0.33 0.34 0.32", "r²SCAN, half a hole": "0.00 0.00 0.00 0.01 0.02 0.06 0.15 0.27 0.38 0.54 0.80 0.97 0.87 0.72 0.65 0.70 0.76 0.81 0.97 1.11 1.09 1.05 0.91 0.80 0.83 0.83 0.69 0.50 0.41 0.37 0.35 0.32 0.29 0.29 0.29 0.28 0.31 0.35 0.36 0.34 0.35", "LAK, whole hole": "0.00 0.00 0.00 0.00 0.01 0.03 0.08 0.21 0.38 0.55 0.77 0.95 0.88 0.69 0.60 0.64 0.74 0.76 0.81 0.92 0.87 0.72 0.63 0.54 0.55 0.57 0.53 0.41 0.30 0.27 0.27 0.27 0.25 0.24 0.25 0.25 0.26 0.29 0.33 0.33 0.31"}, "peaks_in_eV_(and_Mb)": {"r²SCAN, whole hole": "533.6 (0.96), 537.6 (0.98)", "r²SCAN, half a hole": "533.5 (0.97), 537.6 (1.11), 540.3 (0.84)", "LAK, whole hole": "533.6 (0.96), 537.6 (0.93), 540.5 (0.57)"}, "edge_eV": {"r²SCAN, whole hole": 531.61, "r²SCAN, half a hole": 531.43, "LAK, whole hole": 531.61}, "mean_energy_eV": {"r²SCAN, whole hole": 538.16, "r²SCAN, half a hole": 538.37, "LAK, whole hole": 538.15}}, "absorption_with_the_defect": {"cross-section_in_Mb_at_every_0.5_eV_from_528_eV": {"r²SCAN, whole hole": "0.00 0.00 0.00 0.01 0.06 0.16 0.23 0.34 0.47 0.50 0.61 0.77 0.88 0.86 0.77 0.68 0.65 0.64 0.65 0.73 0.78 0.71 0.66 0.61 0.55 0.54 0.56 0.53 0.45 0.39 0.35 0.32 0.30 0.31 0.31 0.30 0.29 0.29 0.31 0.33 0.34", "r²SCAN, half a hole": "0.00 0.00 0.00 0.03 0.10 0.20 0.31 0.43 0.46 0.51 0.66 0.82 0.90 0.90 0.86 0.80 0.74 0.72 0.78 0.88 0.89 0.88 0.86 0.75 0.70 0.73 0.75 0.67 0.57 0.49 0.43 0.39 0.37 0.36 0.34 0.33 0.33 0.34 0.36 0.36 0.37", "LAK, whole hole": "0.00 0.00 0.00 0.02 0.10 0.20 0.23 0.33 0.43 0.47 0.59 0.76 0.90 0.87 0.76 0.68 0.65 0.62 0.62 0.69 0.74 0.68 0.63 0.56 0.50 0.52 0.55 0.53 0.44 0.37 0.34 0.32 0.30 0.31 0.31 0.29 0.29 0.29 0.30 0.33 0.33"}, "peaks_in_eV_(and_Mb)": {"r²SCAN, whole hole": "534.1 (0.89), 537.9 (0.78)", "r²SCAN, half a hole": "534.2 (0.91), 537.7 (0.90), 540.8 (0.76)", "LAK, whole hole": "534.1 (0.91), 537.9 (0.74), 541.1 (0.56)"}, "edge_eV": {"r²SCAN, whole hole": 531.12, "r²SCAN, half a hole": 530.77, "LAK, whole hole": 531.17}, "mean_energy_eV": {"r²SCAN, whole hole": 538.23, "r²SCAN, half a hole": 538.36, "LAK, whole hole": 538.2}}, "change_from_the_perfect_film_eV": {"edge": {"r²SCAN, whole hole": -0.49, "r²SCAN, half a hole": -0.67, "LAK, whole hole": -0.44}, "mean energy": {"r²SCAN, whole hole": 0.07, "r²SCAN, half a hole": -0.01, "LAK, whole hole": 0.05}}, "run_times": ["r²SCAN ground state, with core levels and field gradients, in VASP, 2 runs (161 to 162 atoms): 559 to 965 s each on 16 vCPUs (AMD EPYC, Intel Xeon).", "r²SCAN single point with a core hole, and its absorption at that density, in VASP, 2 runs (161 to 162 atoms): 1,828 to 1,948 s each on 16 vCPUs (Intel Xeon).", "r²SCAN single point with half a core hole, and its absorption at that density, in VASP, 2 runs (161 to 162 atoms): 2,317 to 3,353 s each on 16 vCPUs (AMD EPYC, Intel Xeon).", "LAK single point with a core hole, and its absorption at that density, in VASP, 2 runs (161 to 162 atoms): 1,756 to 3,042 s each on 16 vCPUs (AMD EPYC).", "LAK ground state, with core levels and field gradients, in VASP, 2 runs (161 to 162 atoms): 755 to 808 s each on 16 vCPUs (AMD EPYC)."]}